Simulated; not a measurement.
{"formula": "BaMoO4", "space_group": "I4_1/a", "property": "pair of antisites", "of": {"defect": "Ba and Mo on each other's sites", "charge": 0}, "method": {"name": "r²SCAN supercell, relaxed in a fixed cell", "program": "dft", "known_error": "It wasn't checked against measurement; in seven tests a larger cell changed it by up to 0.34 eV, and may change it by more where the two atoms aren't neighbours or leave their sites."}, "notes": ["Only the neutral defect was calculated, though in a crystal with a gap a charged one may cost less.", "The remaining notes are on the crystal's structure and ground state.", "In a wide-gap oxide of Ti, V, Nb, Ta, Mo or W, the gap in r²SCAN is typically 0 to 15% below the measured edge of absorption, by our tests."], "caution": "The crystal's structure or ground state is in some doubt; see the notes after the results.", "values": {"energy_to_exchange_two_nearby_atoms_eV": null}, "structure": {"origin_choice": 2, "cell": {"a": 5.615, "c": 12.761}, "sites": [["Ba", "4a", 0, 0.25, 0.125], ["Mo", "4b", 0, 0.25, 0.625], ["O", "16f", 0.1209, 0.0177, 0.7025]], "relaxed_in": "r²SCAN", "starting_structure": "a measured one from the Crystallography Open Database"}, "ground_state": {"method": "r²SCAN", "program": "dft", "energy_above_hull_meV_per_atom": 0, "magnetic_order": "none"}, "notes_on_the_results": {"notes": ["Its energy isn't settled. It moves atoms over 5.2 Å away by up to 3.2 Å, so the whole supercell is changing its structure. With both atoms back on their own sites, the supercell doesn't return to the crystal's state, but stays 6.40 eV above it. In a supercell of 60 atoms that repeats every 10.9 Å, the calculation gave 6.05 eV for the exchange of Ba–Mo (3.97 Å). Relaxed again without the swap, the supercell stays 6.40 eV above the undistorted crystal, so the swap is set against the undistorted one, with only 0.05 eV taken off for that. A lone swap's energy in this crystal may be very different, so nothing here counts as a value. A learned potential (PET-OMat) gave DFT its first guess.", "The remaining notes are on the crystal's structure and ground state.", "Learned potentials relaxed some other structures of this formula and put them higher, and DFT didn't calculate them, so one may still be lower."]}, "run_times": {"this_property": ["The learned potential PET-OMat, relaxations of a supercell with an antisite pair (60 atoms, 2 defect positions): 1.9 min on 16 vCPUs (Intel Xeon).", "r²SCAN relaxation in a fixed cell, 3 runs (60 atoms, 2×2×2 k-mesh): from 3.5 min (14 steps) to 7.4 min (18 steps) on 16 vCPUs, summing to 15 min.", "r²SCAN single point, 6 runs (60 atoms): from 40 s (3×3×3 k-mesh) to 2.7 min (2×2×2 k-mesh, spin-polarised) on 16 vCPUs, summing to 8.9 min.", "r²SCAN single point, 2 runs (12 atoms): 5 s (40 k-points) and 9 s (135 k-points) on 4 vCPUs (Intel Xeon).", "r²SCAN relaxation in a fixed cell, unconverged (60 atoms, 2×2×2 k-mesh, 60 steps): 23 min on 16 vCPUs (Intel Xeon).", "Together these used 13 vCPU-hours.", "Its runs, timed or not, include those on the perfect crystal."]}}